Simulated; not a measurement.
{"formula": "SiH2S", "space_group": "Pmmn", "property": "band gap", "method": {"name": "HSE06, without phonons or spin–orbit coupling, but for the values that name the coupling", "program": "dft", "known_error": "In our tests on crystals other than halides to which it gave 4 to 6 eV, HSE06 missed 14 measured band gaps by 0.4 eV on average, nearly always too narrow, and 28 edges of absorption by as much, either way."}, "notes": ["HSE06's band edges were sought on its k-mesh, at points where the ground state's bands lie at or near their edges, and where its own levels pointed to a narrower gap. So a place that symmetry doesn't fix is usually taken from those bands, and is only rough.", "Coordinates of k are in the reciprocal axes of the conventional cell."], "values": {"band_gap_eV": 4.34, "gap_type": "indirect", "valence_top_at": "Γ", "conduction_bottom_at": "near k = (0.43, 0, 0)", "least_direct_gap_eV": 4.72, "least_direct_gap_at": "near k = (0.4, 0, 0)", "band_gap_with_spin_orbit_eV": 4.34}, "structure": {"origin_choice": 2, "cell": {"a": 3.315, "b": 8.171, "c": 4.704}, "sites": [["Si", "2a", 0.25, 0.25, 0.113], ["H", "4e", 0.25, 0.1019, 0.932], ["S", "2b", 0.25, 0.75, 0.5991]], "relaxed_in": "r²SCAN+rVV10", "starting_structure": "a calculated one from the Alexandria database"}, "ground_state": {"method": "r²SCAN+rVV10", "program": "dft", "energy_above_hull_meV_per_atom": 17, "band_gap_eV": 3.57, "magnetic_order": "none"}, "notes_on_the_results": {"notes": ["Spin–orbit coupling doesn't change the gap in r²SCAN on this structure, and so is taken not to change HSE06's."]}, "run_times": {"this_property": ["HSE06 single point with band energies (8 atoms, 48 k-points, bands at 2 k-points): 17 s on 16 vCPUs (Intel Xeon).", "r²SCAN single point, 2 runs (8 atoms): 5 s (105 k-points) and 7 s (288 k-points) on 4 vCPUs (Intel Xeon).", "r²SCAN single point with band energies, 3 runs (8 atoms, 105 k-points): from 6 s (bands at 27 k-points) to 8 s (bands at 111 k-points) on 4 vCPUs (Intel Xeon), summing to 20 s.", "r²SCAN+SOC single point with band energies (8 atoms, 105 k-points, with a search for the band edges over many further k-points): 6 s on 16 vCPUs (Intel Xeon).", "Together these used 8.3 vCPU-minutes.", "Of these, the runs added for a study of the band edges with spin–orbit coupling (methods run: r²SCAN, r²SCAN+SOC) used 3.7 vCPU-minutes.", "A calculation may also rest on runs that weren't added for it."]}}